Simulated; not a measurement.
{"formula": "YSc2Pt9", "space_group": "P4/mmm", "property": "optical response and colour of a metal", "method": {"name": "r²SCAN", "program": "dft", "known_error": "In our tests on 21 metals, its reflectance near 633 nm missed the measured one by 4 percentage points in the median, but by 19 to 28 in copper, TiN and AuAl₂, and in an earlier test by 38 in VN."}, "notes": ["The spectrum is that of independent particles, without local fields or spin–orbit coupling. The free electrons' damping isn't calculated, but taken as 0.1 eV. The transitions between bands are smeared by 0.1 eV, and their lifetimes, which would smooth peaks and dips, are left out.", "A reflectance is a flat surface's at normal incidence, and the colour is that of its mirror reflection in daylight. They and ε are means over polarisations. The film is free-standing and has that mean ε, and the sunlight is AM1.5G. The sphere is far smaller than the wavelength, and a value for a range is a mean over photon energy.", "The lowest plasmon is taken as the first energy at which ε₁ rises through zero with an ε₂ under 2, or under 5 if that zero is sharp. The strongest peak of energy loss can lie far higher. Over 8 eV ε₁ often grazes zero, so the plasmon can be many eV wide, and another zero could have counted. Its energy hasn't been tested against measurement."], "structure": {"cell": {"a": 4.02, "c": 12.053}, "sites": [["Y", "1a", 0, 0, 0], ["Sc", "2g", 0, 0, 0.3362], ["Pt", "1c", 0.5, 0.5, 0], ["Pt", "2e", 0, 0.5, 0.5], ["Pt", "2h", 0.5, 0.5, 0.3371], ["Pt", "4i", 0, 0.5, 0.1748]], "relaxed_in": "r²SCAN", "starting_structure": "a calculated one from the Alexandria database"}, "values": {"unscreened_plasma_energy_of_free_electrons_eV": 4.54, "least_unscreened_plasma_energy_over_polarisations_eV": 4.26, "polarisation_of_plasmon_and_onset": "none, as they are those of the mean ε", "lowest_plasmon_eV": 21.12, "interband_onset_eV": null, "reflectance_percent": {"450 nm": 64, "550 nm": 61, "633 nm": 53, "650 nm": 52}, "permittivity_at_633_nm": {"ε1": 22, "ε2": 26}, "interband_ε2": {"0.5 eV": 18, "0.75 eV": 19, "1 eV": 26, "1.25 eV": 20, "1.5 eV": 16, "2 eV": 28, "3 eV": 24, "5 eV": 10}, "colour_CIELAB": {"L*": 82, "a*": -3, "b*": -3, "C*": 5}, "sunlight_absorbed_by_an_opaque_piece_percent": 43, "daylight_through_a_10_nm_film_percent": 11, "width_of_hyperbolic_range_eV": 0.0, "absorption_of_a_small_sphere_in_water_um2_per_um3": {"400 to 700 nm": 7.4, "700 to 1350 nm": 4.7}, "mean_interband_ε2_from_800_to_2500_nm": 20}, "ground_state": {"method": "r²SCAN", "program": "dft", "energy_above_hull_meV_per_atom": 6, "magnetic_order": "none"}, "notes_on_the_results": {"notes": ["The free electrons' plasma energy is 4.54 eV (4.7 across c and 4.3 along c). The mean ε₁ first rises through zero at 0.85 eV, but with an ε₂ of 25 that is too damped to count as a plasmon. The lowest zero that is sharp, or has little loss, is the plasmon at 21.12 eV.", "Up to 8 eV, the mean ε₂ of the transitions between bands has local peaks of 26 at 1.0 eV, 40 at 2.3 eV and 16 at 4.5 eV. It is already over 1 at 0.3 eV, the lowest energy that is looked at, so no onset is given. A clear window, in which it stays under 1 just above the plasmon, is looked for only where the plasmon lies under 5 eV.", "Between 0.5 and 5 eV, a small sphere of it in water absorbs with its most prominent peak at 3.88 eV, where its cross-section for each volume is 42 μm² per μm³ and ε is −2.0 + 9.7i for the polarisation that absorbs most. By 5 eV that cross-section has risen further, to 51. The sphere's plasmon needs ε₁ near −3.5 and a small ε₂.", "From 2.48 eV to 2.65 eV, ε₁ is negative for one polarisation and positive for another. But to count as hyperbolic it has to be larger in size than ε₂ in both, and no such range is 0.05 eV wide. Within that stretch it comes nearest at 2.58 eV, where ε is −1.9 + 34i across c and 1.7 + 33i along c."]}, "run_times": {"this_property": ["r²SCAN single point with independent-particle optics (12 atoms, 324 k-points, 162-point k-mesh for the optics, 218 bands, k·p interpolation between the k-points): 3.4 min on 4 vCPUs (AMD EPYC)."]}}